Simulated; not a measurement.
{"series": "Core levels after adsorption of BF3 on bare oxides", "what_changes": "the oxide", "about": "These values are gathered from the members' own records, and the series may have further members that aren't given here. A pair of members is compared in the methods that have both. The methods disagree on it if two put it in opposite orders, each by more than any stated margin, and it's otherwise too close to tell if one is within that margin. Signs are counted likewise. A percentage is null where the mean size is within the margin. Agreement between methods doesn't show that they're right.", "quantities": [{"quantity": "B 1s binding energy from the clean face's vacuum level, in eV", "methods_and_checks": ["Plane-wave PAW DFT in VASP 6.6.1, as the difference of total energies with and without a core hole, corrected on a surface for the hole's periodic images. Each functional takes the same structure, which r²SCAN+rVV10 in our DFT code relaxed, mostly from a learned potential's proposal. Each element's binding energies are tied to one measured line, so the functionals' agreement on their size shows little, and it's their changes between members that test them. The runs have a frozen core, and on our test molecules r²SCAN's 2p shifts of Al, Si, P and S were on average 6 to 7% larger than all-electron PySCF's, by up to 0.6 eV, and some metals' were off by as large a share or more. A small shift whose initial- and final-state parts nearly cancel can be off by a larger one. A member with unlike atoms of an element gives the sort that its note names. Unless the quantity names an element, that atom can be of another element from one member to the next, as the one that binds comes first. Outside metals each face has its own zero, its vacuum level, so a change of binding energy between faces includes that of their potentials, and spectra wouldn't show it as it stands. Members can differ in their site and coverage, and their own records have the known errors."], "members": [{"member": "bare MgO(100)", "note": "1s of B in BF3, bonded to 3 F, and to O of the surface; its sort is unchecked against measurements", "r²SCAN": 198.77, "HSE06": 198.59, "PBEsol": 198.69}, {"member": "bare α-Al₂O₃(0001)", "note": "1s of B in BF3, bonded to 3 F, and to O of the surface; its own record has a doubt; its sort is unchecked against measurements", "r²SCAN": 199.68, "HSE06": 199.59, "PBEsol": 199.56}, {"member": "bare anatase TiO₂(101)", "note": "1s of B in BF3, bonded to 3 F, and to O of the surface; its sort is unchecked against measurements", "r²SCAN": 199.05, "HSE06": 199.0, "PBEsol": 198.92}, {"member": "bare monoclinic ZrO₂(-111)", "note": "1s of B in BF3, bonded to 3 F, and to O of the surface; its sort is unchecked against measurements", "r²SCAN": 198.98, "HSE06": 198.91, "PBEsol": 198.89}, {"member": "bare monoclinic HfO₂(-111)", "note": "1s of B in BF3, bonded to 3 F, and to O of the surface; its sort is unchecked against measurements", "r²SCAN": 199.25, "HSE06": 199.17, "PBEsol": 199.15}], "agreement": {"margin": 0.1, "all methods": {"on_each_member's_sign": {"agree": 5, "disagree": 0}, "on_each_pair's_order": {"agree": 9, "disagree": 0, "too_close_to_tell": 1}}, "HSE06 against r²SCAN": {"on_each_member's_sign": {"agree": 5, "disagree": 0}, "on_each_pair's_order": {"agree": 9, "disagree": 0, "too_close_to_tell": 1}, "mean_difference": -0.094, "mean_absolute_difference_as_percent_of_the_mean_size": 0.0, "mean_absolute_difference_in_changes_between_members_as_percent_of_their_mean_size": 13.4}, "PBEsol against r²SCAN": {"on_each_member's_sign": {"agree": 5, "disagree": 0}, "on_each_pair's_order": {"agree": 9, "disagree": 0, "too_close_to_tell": 1}, "mean_difference": -0.104, "mean_absolute_difference_as_percent_of_the_mean_size": 0.1, "mean_absolute_difference_in_changes_between_members_as_percent_of_their_mean_size": 6.2}}}, {"quantity": "shift from free BF3's B bonded to 3 F, in eV", "methods_and_checks": ["Plane-wave PAW DFT in VASP 6.6.1, as the difference of total energies with and without a core hole, corrected on a surface for the hole's periodic images. Each functional takes the same structure, which r²SCAN+rVV10 in our DFT code relaxed, mostly from a learned potential's proposal. Each element's binding energies are tied to one measured line, so the functionals' agreement on their size shows little, and it's their changes between members that test them. The runs have a frozen core, and on our test molecules r²SCAN's 2p shifts of Al, Si, P and S were on average 6 to 7% larger than all-electron PySCF's, by up to 0.6 eV, and some metals' were off by as large a share or more. A small shift whose initial- and final-state parts nearly cancel can be off by a larger one. A member with unlike atoms of an element gives the sort that its note names. Unless the quantity names an element, that atom can be of another element from one member to the next, as the one that binds comes first. Outside metals each face has its own zero, its vacuum level, so a change of binding energy between faces includes that of their potentials, and spectra wouldn't show it as it stands. Members can differ in their site and coverage, and their own records have the known errors."], "members": [{"member": "bare MgO(100)", "note": "1s of B in BF3, bonded to 3 F, and to O of the surface; counted from free BF3's B bonded to 3 F; its sort is unchecked against measurements", "r²SCAN": -4.15, "HSE06": -4.27, "PBEsol": -4.05}, {"member": "bare α-Al₂O₃(0001)", "note": "1s of B in BF3, bonded to 3 F, and to O of the surface; counted from free BF3's B bonded to 3 F; its own record has a doubt; its sort is unchecked against measurements", "r²SCAN": -3.23, "HSE06": -3.27, "PBEsol": -3.18}, {"member": "bare anatase TiO₂(101)", "note": "1s of B in BF3, bonded to 3 F, and to O of the surface; counted from free BF3's B bonded to 3 F; its sort is unchecked against measurements", "r²SCAN": -3.86, "HSE06": -3.85, "PBEsol": -3.83}, {"member": "bare monoclinic ZrO₂(-111)", "note": "1s of B in BF3, bonded to 3 F, and to O of the surface; counted from free BF3's B bonded to 3 F; its sort is unchecked against measurements", "r²SCAN": -3.93, "HSE06": -3.95, "PBEsol": -3.86}, {"member": "bare monoclinic HfO₂(-111)", "note": "1s of B in BF3, bonded to 3 F, and to O of the surface; counted from free BF3's B bonded to 3 F; its sort is unchecked against measurements", "r²SCAN": -3.66, "HSE06": -3.69, "PBEsol": -3.59}], "agreement": {"margin": 0.1, "all methods": {"on_each_member's_sign": {"agree": 5, "disagree": 0}, "on_each_pair's_order": {"agree": 9, "disagree": 0, "too_close_to_tell": 1}}, "HSE06 against r²SCAN": {"on_each_member's_sign": {"agree": 5, "disagree": 0}, "on_each_pair's_order": {"agree": 9, "disagree": 0, "too_close_to_tell": 1}, "mean_difference": -0.04, "mean_absolute_difference_as_percent_of_the_mean_size": 1.2, "mean_absolute_difference_in_changes_between_members_as_percent_of_their_mean_size": 13.3}, "PBEsol against r²SCAN": {"on_each_member's_sign": {"agree": 5, "disagree": 0}, "on_each_pair's_order": {"agree": 9, "disagree": 0, "too_close_to_tell": 1}, "mean_difference": 0.064, "mean_absolute_difference_as_percent_of_the_mean_size": 1.7, "mean_absolute_difference_in_changes_between_members_as_percent_of_their_mean_size": 7.6}}}, {"quantity": "F 1s binding energy from the clean face's vacuum level, in eV", "methods_and_checks": ["Plane-wave PAW DFT in VASP 6.6.1, as the difference of total energies with and without a core hole, corrected on a surface for the hole's periodic images. Each functional takes the same structure, which r²SCAN+rVV10 in our DFT code relaxed, mostly from a learned potential's proposal. Each element's binding energies are tied to one measured line, so the functionals' agreement on their size shows little, and it's their changes between members that test them. The runs have a frozen core, and on our test molecules r²SCAN's 2p shifts of Al, Si, P and S were on average 6 to 7% larger than all-electron PySCF's, by up to 0.6 eV, and some metals' were off by as large a share or more. A small shift whose initial- and final-state parts nearly cancel can be off by a larger one. A member with unlike atoms of an element gives the sort that its note names. Unless the quantity names an element, that atom can be of another element from one member to the next, as the one that binds comes first. Outside metals each face has its own zero, its vacuum level, so a change of binding energy between faces includes that of their potentials, and spectra wouldn't show it as it stands. Members can differ in their site and coverage, and their own records have the known errors."], "members": [{"member": "bare MgO(100)", "note": "1s of F in BF3, bonded to B, and to Mg of the surface; its sort is unchecked against measurements", "r²SCAN": 691.01, "HSE06": 690.88, "PBEsol": 691.0}, {"member": "bare α-Al₂O₃(0001)", "note": "1s of F in BF3, bonded to B, and to Al of the surface; its own record has a doubt; its sort is unchecked against measurements", "r²SCAN": 691.98, "HSE06": 691.89, "PBEsol": 691.95}, {"member": "bare anatase TiO₂(101)", "note": "1s of F in BF3, bonded to B, and to Ti of the surface; its sort is unchecked against measurements", "r²SCAN": 690.99, "HSE06": 691.02, "PBEsol": 690.94}, {"member": "bare monoclinic ZrO₂(-111)", "note": "1s of F in BF3, bonded to B, and to Zr of the surface; its sort is unchecked against measurements", "r²SCAN": 691.15, "HSE06": 691.12, "PBEsol": 691.14}, {"member": "bare monoclinic HfO₂(-111)", "note": "1s of F in BF3, bonded to B, and to Hf of the surface; its sort is unchecked against measurements", "r²SCAN": 691.41, "HSE06": 691.35, "PBEsol": 691.38}], "agreement": {"margin": 0.1, "all methods": {"on_each_member's_sign": {"agree": 5, "disagree": 0}, "on_each_pair's_order": {"agree": 8, "disagree": 0, "too_close_to_tell": 2}}, "HSE06 against r²SCAN": {"on_each_member's_sign": {"agree": 5, "disagree": 0}, "on_each_pair's_order": {"agree": 8, "disagree": 0, "too_close_to_tell": 2}, "mean_difference": -0.056, "mean_absolute_difference_as_percent_of_the_mean_size": 0.0, "mean_absolute_difference_in_changes_between_members_as_percent_of_their_mean_size": 16.0}, "PBEsol against r²SCAN": {"on_each_member's_sign": {"agree": 5, "disagree": 0}, "on_each_pair's_order": {"agree": 9, "disagree": 0, "too_close_to_tell": 1}, "mean_difference": -0.026, "mean_absolute_difference_as_percent_of_the_mean_size": 0.0, "mean_absolute_difference_in_changes_between_members_as_percent_of_their_mean_size": 4.2}}}, {"quantity": "shift from free BF3's F bonded to B, in eV", "methods_and_checks": ["Plane-wave PAW DFT in VASP 6.6.1, as the difference of total energies with and without a core hole, corrected on a surface for the hole's periodic images. Each functional takes the same structure, which r²SCAN+rVV10 in our DFT code relaxed, mostly from a learned potential's proposal. Each element's binding energies are tied to one measured line, so the functionals' agreement on their size shows little, and it's their changes between members that test them. The runs have a frozen core, and on our test molecules r²SCAN's 2p shifts of Al, Si, P and S were on average 6 to 7% larger than all-electron PySCF's, by up to 0.6 eV, and some metals' were off by as large a share or more. A small shift whose initial- and final-state parts nearly cancel can be off by a larger one. A member with unlike atoms of an element gives the sort that its note names. Unless the quantity names an element, that atom can be of another element from one member to the next, as the one that binds comes first. Outside metals each face has its own zero, its vacuum level, so a change of binding energy between faces includes that of their potentials, and spectra wouldn't show it as it stands. Members can differ in their site and coverage, and their own records have the known errors."], "members": [{"member": "bare MgO(100)", "note": "1s of F in BF3, bonded to B, and to Mg of the surface; counted from free BF3's F bonded to B; its sort is unchecked against measurements", "r²SCAN": -3.8, "HSE06": -3.93, "PBEsol": -3.79}, {"member": "bare α-Al₂O₃(0001)", "note": "1s of F in BF3, bonded to B, and to Al of the surface; counted from free BF3's F bonded to B; its own record has a doubt; its sort is unchecked against measurements", "r²SCAN": -2.83, "HSE06": -2.92, "PBEsol": -2.84}, {"member": "bare anatase TiO₂(101)", "note": "1s of F in BF3, bonded to B, and to Ti of the surface; counted from free BF3's F bonded to B; its sort is unchecked against measurements", "r²SCAN": -3.81, "HSE06": -3.79, "PBEsol": -3.84}, {"member": "bare monoclinic ZrO₂(-111)", "note": "1s of F in BF3, bonded to B, and to Zr of the surface; counted from free BF3's F bonded to B; its sort is unchecked against measurements", "r²SCAN": -3.66, "HSE06": -3.69, "PBEsol": -3.65}, {"member": "bare monoclinic HfO₂(-111)", "note": "1s of F in BF3, bonded to B, and to Hf of the surface; counted from free BF3's F bonded to B; its sort is unchecked against measurements", "r²SCAN": -3.4, "HSE06": -3.46, "PBEsol": -3.41}], "agreement": {"margin": 0.1, "all methods": {"on_each_member's_sign": {"agree": 5, "disagree": 0}, "on_each_pair's_order": {"agree": 8, "disagree": 0, "too_close_to_tell": 2}}, "HSE06 against r²SCAN": {"on_each_member's_sign": {"agree": 5, "disagree": 0}, "on_each_pair's_order": {"agree": 8, "disagree": 0, "too_close_to_tell": 2}, "mean_difference": -0.058, "mean_absolute_difference_as_percent_of_the_mean_size": 1.9, "mean_absolute_difference_in_changes_between_members_as_percent_of_their_mean_size": 15.3}, "PBEsol against r²SCAN": {"on_each_member's_sign": {"agree": 5, "disagree": 0}, "on_each_pair's_order": {"agree": 9, "disagree": 0, "too_close_to_tell": 1}, "mean_difference": -0.006, "mean_absolute_difference_as_percent_of_the_mean_size": 0.4, "mean_absolute_difference_in_changes_between_members_as_percent_of_their_mean_size": 4.2}}}, {"quantity": "shift from the substrate's own line, of a surface atom that the species has changed, in eV", "methods_and_checks": ["Plane-wave PAW DFT in VASP 6.6.1, as the difference of total energies with and without a core hole, corrected on a surface for the hole's periodic images. Each functional takes the same structure, which r²SCAN+rVV10 in our DFT code relaxed, mostly from a learned potential's proposal. Each element's binding energies are tied to one measured line, so the functionals' agreement on their size shows little, and it's their changes between members that test them. The runs have a frozen core, and on our test molecules r²SCAN's 2p shifts of Al, Si, P and S were on average 6 to 7% larger than all-electron PySCF's, by up to 0.6 eV, and some metals' were off by as large a share or more. A small shift whose initial- and final-state parts nearly cancel can be off by a larger one. A member with unlike atoms of an element gives the sort that its note names. Unless the quantity names an element, that atom can be of another element from one member to the next, as the one that binds comes first. Outside metals each face has its own zero, its vacuum level, so a change of binding energy between faces includes that of their potentials, and spectra wouldn't show it as it stands. Members can differ in their site and coverage, and their own records have the known errors."], "members": [{"member": "bare MgO(100)", "note": "2p3/2 of surface Mg bonded to 5 O, and to F of the species; its sort is unchecked against measurements", "r²SCAN": 0.82, "HSE06": 0.87, "PBEsol": 0.81}, {"member": "bare α-Al₂O₃(0001)", "note": "1s of surface O bonded to 3 Al, and to B of the species; its own record has a doubt; its sort is unchecked against measurements", "r²SCAN": 1.93, "HSE06": 1.98, "PBEsol": 1.85}, {"member": "bare anatase TiO₂(101)", "note": "2p3/2 of surface Ti bonded to 5 O, and to F of the species; its sort is unchecked against measurements", "r²SCAN": 0.24, "HSE06": 0.27, "PBEsol": 0.21}, {"member": "bare monoclinic ZrO₂(-111)", "note": "3d5/2 of surface Zr bonded to 6 O, and to F of the species; its sort is unchecked against measurements", "r²SCAN": 0.2, "HSE06": 0.23, "PBEsol": 0.19}, {"member": "bare monoclinic HfO₂(-111)", "note": "4f7/2 of surface Hf bonded to 6 O, and to F of the species; its sort is unchecked against measurements", "r²SCAN": 0.25, "HSE06": 0.27, "PBEsol": 0.23}], "agreement": {"margin": 0.1, "all methods": {"on_each_member's_sign": {"agree": 5, "disagree": 0}, "on_each_pair's_order": {"agree": 7, "disagree": 0, "too_close_to_tell": 3}}, "HSE06 against r²SCAN": {"on_each_member's_sign": {"agree": 5, "disagree": 0}, "on_each_pair's_order": {"agree": 7, "disagree": 0, "too_close_to_tell": 3}, "mean_difference": 0.036, "mean_absolute_difference_as_percent_of_the_mean_size": 5.2, "mean_absolute_difference_in_changes_between_members_as_percent_of_their_mean_size": 2.0}, "PBEsol against r²SCAN": {"on_each_member's_sign": {"agree": 5, "disagree": 0}, "on_each_pair's_order": {"agree": 7, "disagree": 0, "too_close_to_tell": 3}, "mean_difference": -0.03, "mean_absolute_difference_as_percent_of_the_mean_size": 4.4, "mean_absolute_difference_in_changes_between_members_as_percent_of_their_mean_size": 4.0}}}]}